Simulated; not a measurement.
{"formula": "TiTaZn4", "space_group": "Pmmm", "property": "orbital make-up of the electronic states", "method": {"name": "r²SCAN, with Löwdin's projections of the states", "program": "our DFT code", "known_error": "In our tests on 61 crystals, our DFT code and VASP agreed within 0.05 eV on a centre and 1 point on a share nine times in ten, but another choice of orbitals often changes a share by 10 to 60% of itself, and typically moves a centre by 0.1 eV, or by 0.3 for an early metal's d and 0.7 for a metal's p."}, "notes": ["Our DFT code projects the states on free atoms' orbitals, made orthogonal by Löwdin's method, and our own script averages over energy, so counts and shares are approximate.", "A shell's centre is the mean energy of the middle 80% of its filled states, over all its element's atoms, and its marks are the means around their 10% and 90% points. Its count includes its share of the bonds, so a formally empty shell has one too.", "In our tests against measurement (in arXiv:1505.05245 and arXiv:2007.11150), r²SCAN put the d states of Zn and Cd 1.6 to 3.2 eV too high.", "Energies are from the Fermi level, and states are counted down to −17 eV. A shell may have gaps between its marks, so its centre is a mean and needn't be a level. Weight in a distant band can pull a mark far out, and the centre too.", "Densities of states are of both spins, and are converged to about 5%, except beside narrow peaks and in dips. Those at the Fermi level are averaged over about 0.1 eV, so beside a steep edge they take in its tail.", "The rest of the states lies in shells that aren't named, such as most elements' outer s, or in no orbital, as between the atoms. Most metals' empty p shells aren't projected on, so their neighbours' counts and shares take in part of that weight.", "These states are calculated without spin–orbit coupling, which would split Ta 5d."], "caution": "The crystal's structure or ground state is in some doubt; see the notes after the results.", "values": {"filled_shells": {"Ti 3d": {"electrons_per_atom": 3.2, "centre_eV": -1.45, "lower_mark_eV": -4.8, "upper_mark_eV": -0.3}, "Ta 5d": {"electrons_per_atom": 4.7, "centre_eV": -2.16, "lower_mark_eV": -6.1, "upper_mark_eV": -0.5}, "Zn 3d": {"electrons_per_atom": 9.9, "centre_eV": -7.46, "lower_mark_eV": -8.0, "upper_mark_eV": -6.9}}, "states_at_the_fermi_level_per_eV_per_atom": 0.48, "mean_states_per_eV_per_atom_in_ranges_from_the_fermi_level": {"−1.5 to 0 eV": 0.64, "−0.3 to 0 eV": 0.45, "0 to 0.3 eV": 0.51, "0 to 1.5 eV": 0.66}, "shares_at_the_fermi_level_percent": {"Ti 3d": 51, "Ta 5d": 29, "Zn 3d": 3, "the rest": 18}, "states_at_the_fermi_level_per_eV_per_atom_of_its_element": {"Ti 3d": 1.45, "Ta 5d": 0.83, "Zn 3d": 0.019}}, "structure": {"cell": {"a": 2.928, "b": 4.207, "c": 7.294}, "sites": [["Ti", "1a", 0, 0, 0], ["Ta", "1g", 0, 0.5, 0.5], ["Zn", "2s", 0.5, 0, 0.3325], ["Zn", "2t", 0.5, 0.5, 0.1657]], "relaxed_in": "r²SCAN", "starting_structure": "a calculated one from the Alexandria database"}, "ground_state": {"method": "r²SCAN", "program": "our DFT code", "energy_above_hull_meV_per_atom": 104, "magnetic_order": "antiferromagnetic", "kind_of_order_is_decided_in_this_method": false}, "notes_on_the_results": {"notes": ["Within 1.5 eV of the Fermi level the density of states, per eV and atom and averaged over about 0.1 eV, is highest (1.05) at +1.05 eV. Within 1.5 eV of the Fermi level it is lowest (0.33) at +0.45 eV.", "The remaining notes are on the crystal's structure and ground state.", "The magnetic order is undecided, since the lowest states are too close to rank with confidence. DFT often gives a metal weak moments that the real one lacks, so this one's may not be real."]}, "run_times": {"this_property": ["Our DFT code, r²SCAN single point with density of states (12 atoms, 300 k-points, 1,782-point k-mesh for the density of states, spin-polarised): 64 s on 16 vCPUs (Intel Xeon)."]}}